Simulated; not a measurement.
{"formula": "Sc3RuGe3", "space_group": "C2/m", "property": "Mössbauer parameters", "of": {"nucleus": "99Ru"}, "method": {"name": "r²SCAN", "program": "dft", "known_error": "In our tests its isomer shifts missed 11 measured ones by 0.06 mm/s on average, of a range of 1.9."}, "notes": ["The parameters are for atoms at rest. Velocities are for the γ ray of 89.4 keV. The coupling is eQVzz, for the excited level's tabulated quadrupole moment Q of +231 mb (Stone, IAEA, INDC(NDS)-0833, 2021).", "The isomer shift is against Ru metal, from the density at the nucleus by a straight line that is fitted to the measured shifts of 11 sites. Four of those are complex ions, which we calculated in salts of our own choice. We haven't compared this nucleus's calculated couplings with measured ones."], "structure": {"cell": {"a": 10.195, "b": 4.092, "c": 13.12, "beta": 110.07}, "sites": [["Sc", "4i", 0.0225, 0, 0.3766], ["Sc", "4i", 0.0987, 0, 0.921], ["Sc", "4i", 0.2374, 0, 0.2281], ["Ru", "4i", 0.256, 0, 0.5904], ["Ge", "4i", 0.3687, 0, 0.4519], ["Ge", "4i", 0.3732, 0, 0.9262], ["Ge", "4i", 0.4657, 0, 0.7641]], "relaxed_in": "r²SCAN", "starting_structure": "a calculated one from the Alexandria database"}, "values": {"sites": {"Ru": {"isomer_shift_mm_per_s": -0.34, "quadrupole_coupling_mm_per_s": -0.26, "Vzz_1e21_V_per_m2": -3.39, "asymmetry": 0.8, "Vzz_axis": "towards a neighbouring Ge"}}}, "ground_state": {"method": "r²SCAN", "program": "dft", "energy_above_hull_meV_per_atom": 32, "magnetic_order": "none"}, "notes_on_the_results": {"notes": ["By Löwdin's projections, Ru's d orbitals hold 7.54 electrons, and dxy + dx²−y² − (dxz + dyz)/2 − dz² is −0.08, with z along the axis of Vzz. These counts move charge from anions to cations, so they compare only between sites with like neighbours, and to about 0.03 electron. A positive imbalance makes Vzz more positive, but uneven p orbitals, which aren't counted, often outweigh it."]}, "run_times": {"this_property": ["r²SCAN single point with electric field gradients, 2 runs (14 atoms): 18 s (800 k-points) and 34 s (400 k-points) on 16 vCPUs.", "r²SCAN single point (14 atoms, 400 k-points): 18 s on 16 vCPUs (AMD EPYC).", "Together these used 19 vCPU-minutes."]}}